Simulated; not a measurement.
{"formula": "Ca4ScTe5", "space_group": "I4/mmm", "property": "relaxed structure and formation energy", "method": {"name": "r²SCAN+rVV10", "program": "dft"}, "notes": ["A learned potential took the relaxation's first steps, and DFT finished it. No distortion of lower symmetry was looked for, except any that an order of spins or orbitals brings, so the crystal may be unstable against one.", "The values with spin–orbit coupling rest on a further run, with no atom moved. All the others leave it out.", "The hull is built from a list of measured and predicted phases of these elements, in the same method. Most of those were relaxed by a learned potential and then loosely by DFT, which in a few left the potential's cell as it was.", "In our tests the cohesive energies of 22 transition metals missed by 0.4 eV per atom on average, and a compound carries its elements' errors in proportion.", "The states at the Fermi level are averaged over about 0.1 eV.", "A label such as Ca1 counts that element's sites, in the structure's order.", "The formation energy is relative to fcc Ca, hcp Sc (ferromagnetic in r²SCAN+rVV10, unlike the real metal; the moments lower that metal by about 40 meV per Sc atom) and trigonal Te.", "Our list of phases has no other structure of this formula, so none was compared."], "structure": {"cell": {"a": 4.408, "c": 31.217}, "sites": [["Ca", "4e", 0, 0, 0.1984], ["Ca", "4e", 0, 0, 0.4014], ["Sc", "2a", 0, 0, 0], ["Te", "2b", 0, 0, 0.5], ["Te", "4e", 0, 0, 0.0955], ["Te", "4e", 0, 0, 0.3005]], "relaxed_in": "r²SCAN+rVV10", "before_relaxation": {"source": "a calculated one from the Alexandria database", "space_group": "I4/mmm", "cell": {"a": 4.439, "c": 31.446}, "sites": [["Ca", "4e", 0, 0, 0.1984], ["Ca", "4e", 0, 0, 0.4016], ["Sc", "2a", 0, 0, 0], ["Te", "2b", 0, 0, 0.5], ["Te", "4e", 0, 0, 0.0952], ["Te", "4e", 0, 0, 0.3006]]}}, "values": {"formation_energy_eV_per_atom": -1.764, "energy_above_hull_meV_per_atom": 50, "cohesive_energy_eV_per_atom": 4.32, "band_gap_eV": 0.0, "states_at_fermi_level_per_eV_per_atom": 0.26, "unenhanced_sommerfeld_coefficient_mJ_per_K2_per_mol_of_atoms": 0.62, "density_g_per_cm3": 4.62, "volume_Å3_per_atom": 30.33, "magnetic_order": "none", "list_of_orders": [{"order": "spins opposed in none of the Sc–Sc pairs at 4.41 Å, none at 6.23 Å and all at 15.92 Å (0.2 μB on Sc)", "energy_meV_per_magnetic_atom": -3.5}, {"order": "spins opposed in half of the Sc–Sc pairs at 4.41 Å, all at 6.23 Å and half at 15.92 Å (0.2 μB on Sc)", "energy_meV_per_magnetic_atom": -3.1}, {"order": "no moments", "energy_meV_per_magnetic_atom": 0}], "formation_energy_with_spin_orbit_eV_per_atom": -1.755, "band_gap_with_spin_orbit_eV": 0.0, "states_at_fermi_level_with_spin_orbit_per_eV_per_atom": 0.26, "dimensions_of_bonding": 3, "is_polar": false, "nearest_neighbours_Å": {"Sc–Te": 2.98, "Ca–Te": 3.08}, "neighbours": {"Ca1": "6 Te (4 at 3.12, 1 at 3.19 and 1 at 3.21 Å) [CaTe₆ octahedron]", "Ca2": "6 Te (1 at 3.08, 4 at 3.12 and 1 at 3.15 Å) [CaTe₆ octahedron]", "Sc": "6 Te (2 at 2.98 and 4 at 3.12 Å) [ScTe₆ octahedron]", "Te1": "2 Ca at 3.08 Å and 4 Sc at 3.12 Å", "Te2": "1 Sc at 2.98 Å and 5 Ca (4 at 3.12 and 1 at 3.21 Å)", "Te3": "6 Ca (4 at 3.12, 1 at 3.15 and 1 at 3.19 Å)"}, "lowest_mixture_of_other_formulas": [{"formula": "CaTe", "space_group": "Fm-3m", "share_of_atoms": 0.8, "formation_energy_eV_per_atom": -1.927, "structure_is_from": "the Materials Project"}, {"formula": "ScTe", "space_group": "P6_3/mmc", "share_of_atoms": 0.2, "formation_energy_eV_per_atom": -1.363, "structure_is_from": "the Materials Project"}], "energy_above_that_mixture_meV_per_atom": 50}, "notes_on_the_results": {"notes": ["Through its 6 Te, Ca1 shares edges with 12 Ca, and corners with 5 Ca (Ca–Te–Ca 179 to 180°) and 1 Sc. Through its 6 Te, Ca2 shares edges with 8 Ca and 4 Sc, and corners with 6 Ca (Ca–Te–Ca 176 to 180°). Through its 6 Te, Sc shares edges with 8 Ca and 4 Sc, and corners with 2 Ca and 4 Sc (Sc–Te–Sc 180°).", "No state is clearly lower than this one, of those found from six collinear starts. The list's distances and energies, per Sc, are from rougher runs with fewer k-points, on the structure relaxed from parallel spins. With the two compared states relaxed and with the full k-points, the lowest of them lies 0.2 meV per Sc below this state, which is too little to count."], "on_the_method": {"known_error": "On compounds with a large volume per atom in our tests, it missed measured formation enthalpies by 0.06 eV per atom and volumes by 1.7% on average. Its competing phases and elements may have used any of our builds. Put on one zero, their energies agreed within 0.13 meV per atom in nine of ten, but about one magnetic run in fifty ended in another state."}}, "run_times": {"relaxation_and_ground_state": ["The learned potential PET-MAD, first guess at the structure, which DFT may not use (10 atoms): 13 s on 4 vCPUs (AMD EPYC).", "r²SCAN+rVV10 single point, 7 runs (10 atoms): from 12 s (128 k-points, light settings) to 32 s (128 k-points, spin-polarised, light settings) on 4 vCPUs (AMD EPYC), summing to 2.4 min.", "r²SCAN+rVV10 single point, 4 runs (20 atoms, spin-polarised): from 15 s (64 k-points, light settings) to 33 s (144 k-points) on 16 vCPUs (AMD EPYC), summing to 82 s.", "r²SCAN+rVV10 relaxation (10 atoms, 144 k-points, 5 steps): 13 s on 16 vCPUs (AMD EPYC).", "r²SCAN+rVV10 single point with band energies (10 atoms, 243 k-points, bands at 91 k-points): 15 s on 16 vCPUs (AMD EPYC).", "r²SCAN+rVV10 single point with density of states (10 atoms, 81 k-points, 648-point k-mesh for the density of states): 25 s on 16 vCPUs (AMD EPYC).", "r²SCAN+rVV10+SOC single point with density of states (10 atoms, 81 k-points, 648-point k-mesh for the density of states): 36 s on 16 vCPUs (AMD EPYC).", "Together these used 56 vCPU-minutes."]}}